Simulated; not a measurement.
{"material": "amorphous In₅₉Zn₂₇Ga₁₄ oxide", "nominal_atomic_percent": {"Ga": 5.92, "In": 24.95, "O": 57.72, "Zn": 11.42}, "how_its_cells_were_made": "The learned potential PET-MAD-S 1.6 cooled 6 melts of about 100 atoms (starting temperature 2900 to 3500 K) at 64 to 210 K/ps, with its pressure corrected to DFT's, to 45% of their starting temperature, and then to 300 K in a few ps. VASP, in r²SCAN+rVV10 without spin, then relaxed each glass's atoms and volume at 0 K. Springs kept the hot anions from pairing. So fast a quench leaves more disorder than a real glass has, and the composition may really crystallise or unmix.", "cells": 6, "density": {"method": "The volume that VASP's r²SCAN+rVV10 gave after the learned potential's quench.", "known_error": "It was 4% from the measured density (root mean square) in 45 oxide glasses and dense films.", "g_per_cm3": 6.42}, "thermal_conductivity": {"method": "Calculated by the harmonic theory of Allen and Feldman, in r²SCAN+rVV10 without spin, by our plane-wave PAW DFT code. That relaxed each cell's atoms again at its volume, to 0.003 eV/Å, and found its force constants by perturbation theory, at 500 eV and Γ. They were interpolated to 4×4×4 wavevectors, with the long-ranged forces of the Born charges. A mode's diffusivity sums its couplings to the others by the heat flux, and we gave that sum's delta function a Gaussian's standard deviation of 0.93 to 1 meV, which is four spacings of the lower half of the modes. The modes have Bose–Einstein statistics, and the structure is frozen at every temperature. Anharmonicity, the long free paths of sound waves, any electrons' heat and a film's interfaces are left out.", "known_error": "It usually reads low, and it failed its check on films. For about 55 bulk oxide glasses at room temperature, it gave a median 0.8 of the measured value, and 0.65 to 1.1 for eight in ten. About a quarter of those were measured as diffusivities, which we multiplied by our own heat capacities. For 19 oxide and nitride films the median was 0.8 too, but that range was 0.5 to 1.6, and it predicted the changes between one laboratory's films no better than assuming none. In–Zn and In–Ga–Zn oxides read 0.45 to 0.75, and no oxide of Hf or Zr could be checked. Other temperatures are nearly unchecked, and the cold values can be much lower still, as Si₃N₄'s was at 100 K.", "numerical_tests": "In tests on three to fourteen oxide cells each, other k-points, a higher cutoff or HSE06 moved the value at 300 K by under 2%. Twice the atoms moved Al₂O₃'s by 2%, and SiO₂'s by −1 ± 8%. VASP's force constants, with our own sum, agreed within 3% in two cells.", "cautions": ["Some of these results are doubtful; see the notes after them."], "at_300_k_w_per_m_k": 0.788, "its_standard_error_over_the_cells": 0.01, "by_cell_at_300_k_w_per_m_k": {"1": 0.784, "2": 0.789, "3": 0.757, "4": 0.772, "5": 0.852, "6": 0.771}, "thermal_diffusivity_at_300_k_mm2_per_s": 0.306, "by_temperature_w_per_m_k": {"100 K": 0.456, "150 K": 0.592, "200 K": 0.684, "250 K": 0.746, "300 K": 0.788, "400 K": 0.838, "500 K": 0.864, "600 K": 0.88}, "notes_on_the_results": {"cautions": ["In cell 6, the Bragg reflections are near or over our limit for a glass, so there may be some crystalline order."]}}, "minimum_thermal_conductivity": {"method": "Cahill and Pohl's formula, for comparison, with the speeds of sound from Voigt's averages of VASP's r²SCAN+rVV10 elastic constants. For those a learned potential proposed how the ions follow a strain.", "known_error": "For about 75 oxides and nitrides, the value at 300 K was a median 1.0 times the measured one, and 0.7 to 1.6 for eight in ten. Such cells' Young's moduli average about a fifth under the measured ones, so the speeds are probably a tenth low.", "longitudinal_and_transverse_speeds_km_per_s": [4.95, 2.45], "at_300_k_w_per_m_k": 0.9, "at_high_temperature_w_per_m_k": 1.0}, "thermodynamics": {"method": "Our harmonic sums over the same r²SCAN+rVV10 modes of our DFT code, at constant volume.", "known_error": "They weren't checked against measurements. They leave out anharmonicity, expansion, the glass transition and the configurational entropy.", "heat_capacity_j_per_g_k": {"100 K": 0.184, "150 K": 0.265, "200 K": 0.326, "250 K": 0.369, "300 K": 0.4, "400 K": 0.439, "500 K": 0.46, "600 K": 0.473}, "vibrational_entropy_at_300_k_j_per_k_and_mole_of_atoms": 22.4, "zero_point_energy_mev_per_atom": 60.5}, "vibrations": {"method": "Our sums over the same harmonic r²SCAN+rVV10 modes and Allen–Feldman diffusivities of our DFT code, with the cells pooled. A participation ratio is 1 where all atoms share a mode's energy equally.", "known_error": "They weren't checked against measurements. In four cells of various glasses, VASP's wavenumbers agreed within about 5 cm⁻¹ (root mean square). So small a cell describes the lowest band poorly, and overstates a localised mode's participation ratio.", "columns": ["per cent of the modes", "their mean diffusivity in mm²/s", "per cent of the conductivity at 300 K", "their mean participation ratio at Γ", "per cent of the infrared intensity at Γ, by the Born charges of every cell"], "by_wavenumber_per_cm": {"0 to 50": [1.9, 0.852, 6.7, 0.22, 0.3], "50 to 100": [9.9, 0.458, 18.5, 0.29, 1.4], "100 to 150": [12.9, 0.39, 20.0, 0.33, 2.4], "150 to 200": [10.2, 0.364, 14.4, 0.37, 4.6], "200 to 250": [8.7, 0.265, 8.6, 0.36, 5.2], "250 to 300": [6.9, 0.185, 4.5, 0.32, 9.0], "300 to 350": [6.9, 0.216, 5.0, 0.29, 11.8], "350 to 400": [6.5, 0.235, 4.8, 0.25, 16.6], "400 to 450": [6.3, 0.26, 4.8, 0.25, 16.0], "450 to 500": [6.5, 0.252, 4.4, 0.27, 11.9], "500 to 550": [6.6, 0.215, 3.5, 0.25, 7.4], "550 to 600": [6.1, 0.182, 2.5, 0.21, 4.8], "600 to 650": [5.2, 0.139, 1.5, 0.14, 4.3], "650 to 700": [3.7, 0.083, 0.6, 0.09, 2.5], "700 to 750": [1.3, 0.033, 0.1, 0.04, 1.3], "750 to 800": [0.3, 0.013, 0.0, 0.02, 0.4], "800 to 850": [0.1, 0.012, 0.0, 0.02, 0.2], "850 to 900": [0.1, 0.0, 0.0, 0.02, 0.0]}}, "dielectric_response": {"method": "Perturbation theory in r²SCAN+rVV10 by our DFT code, on a shifted 2×2×2 mesh, with the ions' part from the harmonic modes at Γ. One soft mode can dominate that part in a cell, so these are medians over every cell.", "known_error": "These weren't themselves checked against measurements. In 356 oxide cells both constants were a median 2% above those of a method in VASP, whose static constant erred by about 25% against measured oxides. That one was 1.6 to 1.8 times too high for five of nine films with much La or Zr, and only 0.4 to 0.6 of the four highest measured constants, those of Nb₂O₅, SrTa₂O₆, LaLuO₃ and a bismuth borate.", "electronic_dielectric_constant": 4.39, "static_dielectric_constant": 16.2, "mean_born_charges_e": {"Ga": 2.9, "In": 3.23, "O": -2.12, "Zn": 2.15}}, "notes_on_the_results": {"remarks": ["1 of the 6 melts showed Bragg peaks at first, and ended amorphous only when cooled again, faster."]}, "run_times": ["r²SCAN+rVV10 relaxation, perturbation theory with a field and Allen–Feldman sums in our DFT code, 6 runs (97 to 104 atoms): 619 to 811 s each on 16 vCPUs (AMD EPYC)."]}